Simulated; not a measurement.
{"formula": "Cs2NaPuAt6", "space_group": "Fm-3m", "property": "relaxed structure and formation energy", "method": {"name": "r²SCAN+rVV10", "program": "dft", "known_error": "On compounds of Pa to Cm in our tests, with or without rVV10, it missed over 50 measured formation enthalpies by 0.07 to 0.08 eV per atom and 147 volumes by 2.2% on average."}, "notes": ["One compound that might be among its lowest competing phases, Na₂PuAt₆ (structure by analogy, space group P1, with 36 atoms in its primitive cell), went uncalculated, so the energy above the hull may be too low.", "DFT took every step of the relaxation. No distortion of lower symmetry was looked for, except any that an order of spins or orbitals brings, so the crystal may be unstable against one.", "The values with spin–orbit coupling rest on a further run, with no atom moved and the spins started along c. All the others leave it out. With Pa to Cm we haven't tested the coupling's effect on the formation energy against measurement, and it can differ much between functionals and between programs.", "The hull is built from a list of measured and predicted phases of these elements, in the same method. Most of those were relaxed by a learned potential and then loosely by DFT, which in a few left the potential's cell as it was.", "The density takes Pu's mass number as 244.", "The states at the Fermi level are averaged over about 0.1 eV.", "Our list of phases has no other structure of this formula, so none was compared.", "Nearly all the compounds of At from which the hull is built are copies of like elements' compounds, so a missing competing phase is likelier than usual.", "Spin–orbit coupling, left out unless a result names it, is strong in At. In our r²SCAN tests it raised four astatides' formation energies by 0.2 eV per At atom, lowered KAtF₄'s by as much, and narrowed the astatides' gaps by up to 0.9 eV.", "A partly filled 5f shell has several states in r²SCAN, and a calculation can end in one that is up to 0.1 eV per atom above the lowest, with another gap and another ranking of the magnetic orders. In our tests, r²SCAN's volumes for metals with moments on plutonium ran from 6% too small to 10% too large.", "The moments on plutonium are the spins alone, without the orbital moment, which opposes the spin and is usually as large or larger. The real moments on plutonium, and their order, may be quite different, and in many such metals they vanish. With five 5f electrons plutonium's real moment is about 1 μB at most, and with six it is zero, so a larger spin here doesn't mean a larger real moment.", "DFT can miss strong correlation in the 5f bands of plutonium, so the real states at the Fermi level may be quite different.", "Its two gaps alone don't show whether spin–orbit coupling has inverted the bands.", "r²SCAN+rVV10 can give a metal moments that are too large, or that the real one lacks, and can choose the wrong order."], "caution": "Some of these results are doubtful; see the notes after them.", "values": {"formation_energy_eV_per_atom": -1.319, "energy_above_hull_meV_per_atom": 52, "band_gap_eV": 0.0, "states_at_fermi_level_per_eV_per_atom": 1.05, "unenhanced_sommerfeld_coefficient_mJ_per_K2_per_mol_of_atoms": 2.47, "density_g_per_cm3": 6.02, "volume_Å3_per_atom": 49.49, "magnetic_order": "ferromagnetic", "kind_of_order_is_decided_in_this_method": false, "net_moment_μB_per_formula_unit": 5.0, "formation_energy_with_spin_orbit_eV_per_atom": -1.216, "band_gap_with_spin_orbit_eV": 0.79, "dimensions_of_bonding": 3, "is_polar": false, "nearest_neighbours_Å": {"Na–At": 3.13, "Pu–At": 3.15, "Cs–At": 4.44}, "neighbours": {"Cs": "12 At at 4.44 Å [CsAt₁₂ cuboctahedron]", "Na": "6 At at 3.13 Å [NaAt₆ octahedron]", "Pu": "6 At at 3.15 Å [PuAt₆ octahedron]", "At": "1 Na at 3.13 Å, 1 Pu at 3.15 Å and 4 Cs at 4.44 Å"}, "lowest_mixture_of_other_formulas": [{"formula": "Cs2PuAt5", "space_group": "Pnma", "share_of_atoms": 0.8, "formation_energy_eV_per_atom": -1.399, "structure_is_by_analogy": true}, {"formula": "NaAt", "space_group": "Fm-3m", "share_of_atoms": 0.2, "formation_energy_eV_per_atom": -1.26, "structure_is_by_analogy": true}], "energy_above_that_mixture_meV_per_atom": 52}, "structure": {"cell": {"a": 12.556}, "sites": [["Cs", "8c", 0.25, 0.25, 0.25], ["Na", "4a", 0, 0, 0], ["Pu", "4b", 0.5, 0.5, 0.5], ["At", "24e", 0.2494, 0, 0]], "relaxed_in": "r²SCAN+rVV10", "before_relaxation": {"source": "a guess, made by putting other elements into another crystal's structure, with its cell estimated from like compounds, by learned potentials and a fit to DFT's volumes", "left_out_as_compressed": true, "compared_with": "the relaxed cell, which is over 3% larger"}}, "notes_on_the_results": {"notes": ["The formation energy is relative to bcc Cs, bcc Na, distorted δ-Pu (not its usual form, antiferromagnetic in r²SCAN+rVV10, unlike the real metal) and solid At₂ (a calculated form, as the solid has never been made).", "The relaxed crystal is itself among the listed phases, one built by analogy with a form of Cs₂NaCeI₆.", "Astatine and plutonium have no stable isotopes, so this crystal is radioactive.", "The magnetic order is undecided, since an order that lay near or below parallel spins in rougher runs has no final run on this structure.", "A distortion to a lower symmetry strains the crystal by up to 1.4% and shifts atoms by up to 0.02 Å, which is averaged out in the structure that is given."]}, "run_times": {"relaxation_and_ground_state": ["r²SCAN+rVV10 single point, 2 runs (10 atoms, spin-polarised): 55 s (3×3×3 k-mesh) and 82 s (4×4×4 k-mesh, light settings) on 4 vCPUs (Intel Xeon).", "r²SCAN+rVV10 single point, 4 runs (spin-polarised): from 56 s to 2.0 min (both of those: 20 atoms, 32 k-points, light settings) on 16 vCPUs (Intel Xeon), summing to 5.8 min.", "r²SCAN+rVV10 relaxation, 5 runs (spin-polarised): from 91 s (10 atoms, 6×6×6 k-mesh, 2 steps) to 36 min (20 atoms, 49 k-points, 23 steps) on 16 vCPUs (Intel Xeon), summing to 54 min.", "r²SCAN+rVV10 single point with band energies, 2 runs (10 atoms, 6×6×6 k-mesh, spin-polarised): 1.8 min (bands at 60 k-points) and 2.5 min (bands at 30 k-points) on 16 vCPUs (Intel Xeon).", "r²SCAN+rVV10 single point with density of states (10 atoms, 50 k-points, 400-point k-mesh for the density of states, spin-polarised): 57 s on 16 vCPUs (Intel Xeon).", "r²SCAN+rVV10+SOC single point with density of states (10 atoms, 50 k-points, 400-point k-mesh for the density of states): 17 min on 16 vCPUs (Intel Xeon).", "r²SCAN+rVV10+SOC single point with band energies, 2 runs (10 atoms, 50 k-points): 7.6 min (bands at 12 k-points) and 15 min (with a search for the band edges over many further k-points) on 16 vCPUs.", "Together these used 28 vCPU-hours."]}}